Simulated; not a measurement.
{"what": "The passage of one Re atom through monolayer 1H-WS₂ with two S vacancies, one in each face and as close as they can be.", "series": ["Metals through monolayer 1H-WS₂ with two S vacancies, one in each face and as close as they can be (the metal changes)", "Re through openings in monolayer 1H-WS₂ (the opening changes)", "Re through sheets with two chalcogen vacancies, one in each face and as close as they can be (the sheet changes)"], "method": "Plane-wave PAW DFT in our DFT code, with a smooth cutoff about 420 eV, Gaussian smearing of 0.01 eV, a dipole correction and a search for lower electronic states at each minimum and top. Structures, and every value that names no other method, are from r²SCAN+rVV10 on Γ alone, at its own lattice constant. The values of HSE06+rVV10, rev-vdW-DF2, RPBE are single points at those structures, and not their own minima or saddles. HSE06's rVV10 has our DFT code's own fitted damping. RPBE has no dispersion. Each value under energies includes the change that r²SCAN+rVV10 gave on a Γ-centred 3×3 k-mesh. The periodic cell is neutral, with one guest, and the sheet free-standing, with no substrate, metal film or field. Energies are static, with no zero-point or thermal terms, and with collinear spin and no spin–orbit coupling.", "search": "The learned potential PET-MAD-S 1.6 proposed the structures: it dropped the atom on up to ten spots of each face (or of one, where they're alike) and put it at 16 random places in the sheet, all within 2.4 Å of the defect's middle, and relaxed 10 ways through, of which 2 had their minima relaxed in DFT. The minima and tops given here were then relaxed in r²SCAN+rVV10, with every atom free and the cell fixed, the tops by a climbing elastic band. The atom was also dropped into the widest channel in r²SCAN+rVV10 itself. The path is the lowest over all those hops, which may be joined through copies by symmetry. Hops that looked far lower than the highest weren't climbed. No path was tried on which the atom stays behind in place of one of the sheet's, so a lower route may exist.", "lab_check": "The barriers are unchecked, as we found no measured one for a metal's passage through a known opening. Against related measurements, mostly on supported sheets or bulk crystals, r²SCAN+rVV10 missed two of our marks. Taking a top under the free atom's energy plus 0.3 eV as passable, it gave 4 of 5 reported outcomes (3 of them inferred with DFT's help), but not the only one that was blocked, Au at bilayer silica. For K on graphene it gave a binding 46% (0.46 eV) stronger, and a height just over 7% lower, than those on graphite, against marks of 25% and 7%. It met our marks on 6 bond lengths in graphene's holes (1.2% off on average; 4 are EXAFS fits of N-doped carbon powders) and on adatoms' sites and magnetism (5 of 6 right, but not Co's site).", "known_errors": "The search can miss a lower path or minimum. A second one, with other random starts and twice the effort, moved 5 of 58 random cases' barriers by over 0.1 eV: one down by 0.4 eV (53%), and four up by 8 to 14%. Another learned potential led DFT to a barrier over 0.1 eV lower in 2 of 27 (by 4 to 5%), and to such a deeper minimum in 1 of 28 (by 7% of its binding). Cells about twice as large moved 10 barriers by 0.05 eV on average (1.5% of their mean, but 45% of the smallest), and their binding energies by up to 7%, though the cases that depend most on the k-mesh weren't among them. In 4 cases VASP, on the same structures, differed by up to 0.02 eV in the barrier (at most 8%) and up to 0.13 eV in the binding energy (29% of that one).", "definitions": "A minimum counts if the guest has pulled none of the sheet's atoms from its place and lies within 3.2 Å of the defect's axis, or else only where no other was found. A landing is the lowest such one that an atom dropped from that side relaxed into, which can lie within the sheet, or at which the proposed paths stopped at over 2.1 Å from the middle on that side, if the way from there has the same top. A barrier is the path's top over that landing, so it leaves out the energy to get away again afterwards. The binding energy is the free atom's and the empty sheet's, less that of the deepest minimum that counts, which needn't lie on the path. A height is over the sheet's middle plane, as that lies about the atom. The solid metal is hcp Re.", "empty_sheet": {"cell": "W27S52", "unstrained_lattice_constant_A": 3.17, "faces_are_alike": true, "widest_straight_channel_radius_to_the_nuclei_A": 1.73, "cell_moment_muB": {"r²SCAN+rVV10": 0.0, "HSE06+rVV10": 0.0, "rev-vdW-DF2": 0.0, "RPBE": 0.0}, "highest_filled_and_lowest_empty_level_from_the_upper_vacuum_eV": {"r²SCAN+rVV10": [-5.91, -4.51], "HSE06+rVV10": [-6.19, -4.34]}, "about": "This is the lowest form that was found from starts near the plain cut. One whose atoms have hopped to other sites could be lower.", "largest_move_as_the_opening_relaxed_A": 0.19}, "free_atom_moment_muB": {"r²SCAN+rVV10": 5.0, "HSE06+rVV10": 5.0, "rev-vdW-DF2": 5.0, "RPBE": 5.0}, "outcome": "In r²SCAN+rVV10 the cell's moment is 3 μB at the upper landing and 1 at the top, so the barrier assumes that the spin changes freely on the way. In r²SCAN+rVV10 the opening holds the atom 3.2 eV more tightly than the perfect sheet does, so getting away costs more than passing.", "energies": {"barrier_from_above_eV": {"r²SCAN+rVV10": 2.93, "HSE06+rVV10": 3.02, "rev-vdW-DF2": 2.65, "RPBE": 3.12}, "binding_energy_eV": {"r²SCAN+rVV10": 4.33, "HSE06+rVV10": 4.27, "rev-vdW-DF2": 4.23, "RPBE": 3.26}, "top_over_the_free_atom_eV": {"r²SCAN+rVV10": -1.4, "HSE06+rVV10": -1.25, "rev-vdW-DF2": -1.58, "RPBE": -0.14}, "deepest_minimum_over_the_solid_metal_eV": {"r²SCAN+rVV10": 3.63}, "top_over_the_solid_metal_eV": {"r²SCAN+rVV10": 6.56}, "deepest_minimum_over_an_adatom_on_the_perfect_sheet_eV": {"r²SCAN+rVV10": -3.18, "HSE06+rVV10": -3.44, "rev-vdW-DF2": -2.88, "RPBE": -2.82}, "top_over_an_adatom_on_the_perfect_sheet_eV": {"r²SCAN+rVV10": -0.26, "HSE06+rVV10": -0.42, "rev-vdW-DF2": -0.23, "RPBE": 0.3}}, "agreement": {"barrier_from_above": "The 4 functionals span 0.47 eV (16% of r²SCAN+rVV10's value), and agree on the sign.", "binding_energy": "The 4 functionals span 1.07 eV (25% of r²SCAN+rVV10's value), and agree on the sign.", "top_over_the_free_atom": "The 4 functionals span 1.44 eV (103% of r²SCAN+rVV10's value), and agree on the sign."}, "rates": {"about": "log₁₀ of the passages a second of an atom at the upper landing, by Arrhenius's law with an assumed, and not calculated, attempt frequency of 10¹³ per second. It leaves out getting away on the far side, and the atom's leaving by easier ways.", "at_100_C": {"r²SCAN+rVV10": -26.6, "HSE06+rVV10": -27.8, "rev-vdW-DF2": -22.8, "RPBE": -29.1, "spread_in_decades": 6.3}, "at_400_C": {"r²SCAN+rVV10": -8.9, "HSE06+rVV10": -9.6, "rev-vdW-DF2": -6.8, "RPBE": -10.4, "spread_in_decades": 3.5}}, "landing_from_above": {"height_A": 1.95, "nearest_neighbours_A": {"W": [2.6, 2.6, 2.6]}, "guest_hirshfeld_moment_muB": 2.54, "guest_bader_charge_e": 0.13, "largest_move_of_a_sheet_atom_A": 0.1, "cell_moment_muB": {"r²SCAN+rVV10": 3.0, "HSE06+rVV10": 3.0, "rev-vdW-DF2": 3.0, "RPBE": 3.0}, "highest_filled_and_lowest_empty_level_from_the_upper_vacuum_eV": {"r²SCAN+rVV10": [-5.33, -4.2], "HSE06+rVV10": [-5.78, -3.98]}}, "top_of_the_path": {"height_A": -0.08, "nearest_neighbours_A": {"W": [2.22, 2.22, 2.65, 2.71], "S": [2.69, 2.74]}, "guest_hirshfeld_moment_muB": 0.36, "guest_bader_charge_e": -0.27, "sheet_bonds_opened": ["W–W from 2.84 to 4.42 Å"], "largest_move_of_a_sheet_atom_A": 0.8, "cell_moment_muB": {"r²SCAN+rVV10": 1.0, "HSE06+rVV10": 1.0, "rev-vdW-DF2": 1.0, "RPBE": 1.0}, "highest_filled_and_lowest_empty_level_from_the_upper_vacuum_eV": {"r²SCAN+rVV10": [-5.01, -4.8], "HSE06+rVV10": [-5.27, -4.69]}, "energy_of_bending_the_sheet_alone_eV": 5.47}, "path": {"about": "From above to below, in r²SCAN+rVV10, without the finer mesh. Energies count from the landing from above, and the images' include the smearing's entropy.", "steps": [{"minimum_eV": 0.0, "height_A": 1.95, "nearest_neighbours_A": {"W": [2.6, 2.6, 2.6]}}, {"hop": "climbed", "top_eV": 2.9, "images_height_A": [1.95, 1.66, 1.29, 0.45, -0.08, -0.7, -1.28, -1.64, -1.95], "images_eV": [0.0, 0.4, 0.53, 2.49, 2.9, 1.95, 0.54, 0.38, 0.0], "images_cell_moment_muB": [3.0, 1.0, 1.0, 1.0, 1.0, 1.0, 1.0, 1.0, 3.0]}, {"minimum_eV": 0.0, "height_A": -1.95, "nearest_neighbours_A": {"W": [2.6, 2.6, 2.6]}}], "crosses_this_far_from_the_axis_A": 1.0, "higher_paths_tops_eV": [3.06]}, "structures": {"about": "Cartesian positions in Å, from r²SCAN+rVV10, of the guest and of 24 of the sheet's atoms about its way.", "cell": [[14.265, 8.236, 0.0], [-14.265, 8.236, 0.0], [0.0, 0.0, 17.0]], "empty": ["W 3.12 -1.80 0.00", "W 1.42 0.82 0.00", "S 3.05 0.02 1.56", "S 3.05 0.02 -1.56", "W -1.42 0.82 0.00", "W -3.15 3.62 0.00", "S -1.54 2.64 1.56", "S -1.54 2.64 -1.56", "W 0.00 3.60 0.00", "S 1.54 2.64 1.56", "S 1.54 2.64 -1.56", "W -1.56 -4.54 0.00", "W -3.12 -1.80 0.00", "S -1.51 -2.65 1.56", "S -1.51 -2.65 -1.56", "W 1.56 -4.54 0.00", "W 0.00 -1.64 0.00", "S 1.51 -2.65 1.56", "S 1.51 -2.65 -1.56", "S -4.73 -2.73 1.56", "S -4.73 -2.73 -1.56", "W -4.71 0.92 0.00", "S -3.05 0.02 1.56", "S -3.05 0.02 -1.56"], "landing_from_above": ["Re 0.00 0.00 1.96", "W 3.14 -1.81 0.01", "W 1.50 0.87 0.02", "S 3.10 0.01 1.58", "S 3.09 -0.01 -1.56", "W -1.50 0.87 0.02", "W -3.15 3.64 0.00", "S -1.56 2.68 1.58", "S -1.54 2.68 -1.56", "W 0.00 3.63 0.01", "S 1.56 2.68 1.58", "S 1.54 2.68 -1.56", "W -1.57 -4.55 0.00", "W -3.14 -1.82 0.01", "S -1.54 -2.69 1.58", "S -1.56 -2.68 -1.56", "W 1.57 -4.55 0.00", "W 0.00 -1.73 0.02", "S 1.54 -2.69 1.58", "S 1.55 -2.68 -1.56", "S -4.75 -2.74 1.56", "S -4.74 -2.74 -1.56", "W -4.73 0.91 0.00", "S -3.10 0.01 1.58", "S -3.10 -0.01 -1.56"], "top_of_the_path": ["Re -0.89 -0.52 -0.08", "W 3.20 -1.93 -0.01", "W 1.39 0.82 -0.01", "S 3.00 -0.05 1.53", "S 3.01 -0.05 -1.54", "W -1.78 1.52 0.01", "W -3.24 3.85 0.01", "S -1.64 3.06 1.71", "S -1.66 3.07 -1.69", "W -0.07 3.75 0.00", "S 1.46 2.64 1.54", "S 1.46 2.65 -1.54", "W -1.58 -4.60 0.00", "W -3.23 -1.88 -0.01", "S -1.50 -2.73 1.54", "S -1.50 -2.74 -1.58", "W 1.73 -4.73 -0.01", "W 0.39 -2.33 -0.01", "S 1.81 -2.95 1.69", "S 1.83 -2.97 -1.71", "S -4.76 -2.75 1.59", "S -4.77 -2.76 -1.59", "W -4.75 0.95 0.00", "S -3.08 0.07 1.54", "S -3.06 0.08 -1.56"]}, "run_times": ["relaxation with r²SCAN+rVV10 in our DFT code (3 atoms): 5 s on 8 vCPUs (AMD EPYC).", "starting structures, relaxed by the learned potential PET-MAD-S 1.6 (79 atoms): 45 s on 4 vCPUs (AMD EPYC).", "r²SCAN+rVV10 relaxations in our DFT code, with searches for lower electronic states, 18 runs (79 to 80 atoms): 65 to 671 s each on 16 vCPUs (AMD EPYC, Intel Xeon).", "a search for resting places and paths, by the learned potential PET-MAD-S 1.6 (80 atoms): 995 s on 8 vCPUs (Intel Xeon).", "r²SCAN+rVV10 climbing elastic band in our DFT code, with a search for lower electronic states at its top, 2 runs (80 atoms): 935 to 1,362 s each on 16 vCPUs (AMD EPYC).", "single points in our DFT code, with searches for lower electronic states, by r²SCAN+rVV10, rev-vdW-DF2, RPBE, 4 runs (1 to 80 atoms): 47 to 566 s each on 16 vCPUs (AMD EPYC, Intel Xeon).", "HSE06+rVV10 single point in our DFT code, started from r²SCAN+rVV10's, with searches for lower electronic states, 4 runs (1 to 80 atoms): 14 to 34 s each on one H200.", "single points in our DFT code, with searches for lower electronic states, by r²SCAN+rVV10 (79 atoms): 171 s on 16 vCPUs (AMD EPYC).", "r²SCAN+rVV10 relaxation of the solid metal in our DFT code (2 atoms): 32 s on 8 vCPUs (AMD EPYC)."]}